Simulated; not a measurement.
{"formula": "Zn2Ti3O8", "space_group": "P4_332", "property": "doping limits", "method": {"name": "r²SCAN supercells of the charged native defects, at one k-point, corrected for their size, and set against HSE06's band edges", "program": "VASP 6.6.1, with our DFT code for the band edges and the permittivity, and pydefect 0.10.1 for the correction", "known_error": "Where two crystals' limits differed by 0.75 eV or more, the one with the lower value had reached the higher measured carrier density in 26 of 26 p-type pairs, mostly against three oxides, and 36 of 47 n-type ones, and in wide gaps the limits can be too hopeful by 0.7 eV or more."}, "notes": ["The limits are from vacancies of Zn, Ti and O; interstitial Zn, Ti and O; the antisites O on Zn, O on Ti, Zn on O, Ti on O, Ti on Zn and Zn on Ti. Net charges are in brackets, with any spin. With its electrons paired, each is taken at its usual charges, or, if it has none, at growing charges of both signs, up to one that is too great for it, and beyond 4 only as far as its ions' full charges lead. Unpaired electrons are tried where one of those states has a level for them. A listed state needn't be the defect's stable one anywhere in the gap, and at a high charge may include carriers that the host traps beside it. The supercell has 104 atoms, and its images lie 11.8 Å apart. There, at one mean-value k-point, away from Γ, VASP relaxed 76 defect structures with PBEsol, and then, with r²SCAN, each defect's best at each charge that it held. A relaxation stops, often at its first step in the second functional, once it is predicted to gain under 4 meV more in the first or 8 meV in the second, and that gain is counted. One that runs out of steps may have up to 50 meV left. The size correction (after Kumagai and Oba) uses a static permittivity of 23.", "A limit is the Fermi level at which the first of these native defects costs nothing, and says nothing of whether a dopant dissolves or is shallow.", "Aligned by the mean electrostatic potential, HSE06's valence-band top lies 0.75 eV below r²SCAN's, and its conduction-band bottom 0.56 eV above r²SCAN's, whose gap is 3.11 eV with the supercell's settings. HSE06 can make a gap this wide too narrow, and both limits too hopeful. In our tests the limits were up to 0.7 eV too hopeful in main-group oxides and nitrides, and the gaps fell shortest in salts, while those of titanates and a tantalate were about right. The chemical potentials are bounded by the crystal's competing phases, calculated in our DFT code with r²SCAN at 0 K, and by O₂ at 1000 K and 1 bar, with free energies from CODATA and the NIST-JANAF tables. Any lower form of its own formula is ignored.", "The remaining notes are on the crystal's structure and ground state.", "In a wide-gap oxide of Ti, V, Nb, Ta, Mo or W, the gap in r²SCAN is typically 0 to 15% below the measured edge of absorption, by our tests."], "caution": "The crystal's structure or ground state is in some doubt; see the notes after the results.", "structure": {"cell": {"a": 8.375}, "sites": [["Zn", "8c", 0.2565, 0.2565, 0.2565], ["Ti", "12d", 0.125, 0.3628, 0.8872], ["O", "8c", 0.3916, 0.3916, 0.3916], ["O", "24e", 0.1071, 0.1397, 0.3911]], "relaxed_in": "r²SCAN", "starting_structure": "a calculated one from the Open Quantum Materials Database"}, "values": {"host_band_gap_eV": 4.42, "p_type_limit_above_valence_band_eV": 2.24, "n_type_limit_below_conduction_band_eV": 0.06, "growth_for_these_limits": "the best for each doping"}, "ground_state": {"method": "r²SCAN", "program": "our DFT code", "energy_above_hull_meV_per_atom": 0, "magnetic_order": "none"}, "notes_on_the_results": {"notes": ["p-type limit: 2.24 eV, counted from the valence-band top into the gap. With the Fermi level there, interstitial Zn (2+) costs nothing. This is in the growth that favours p-type doping most, with chemical potentials, counted from the elements at 0 K, of −2.28 eV for Zn, −7.78 eV for Ti and −1.10 eV for O, in equilibrium with O₂ gas at 1000 K and 1 bar and solid TiO₂ from the Materials Project.", "In that growth, with the Fermi level at the valence-band top, the formation energies, in the order in which the donors would pin it, are −4.49 eV for interstitial Zn (2+), −4.18 eV for Ti on Zn (2+), −7.94 eV for interstitial Ti (4+), −6.78 eV for Zn on O (4+), −4.90 eV for interstitial Ti (3+, spin 1/2), −8.02 eV for Ti on O (6+), −2.56 eV for the O vacancy (2+), −5.57 eV for Ti on O (5+, spin 1/2), −2.91 eV for Zn on O (3+, spin 1/2), −3.14 eV for Ti on O (4+), −0.47 eV for Zn on O (2+), −0.20 eV for Ti on O (3+, spin 1/2), 2.93 eV for O on Zn (2+), 2.96 eV for Ti on O (2+, spin 1), 3.65 eV for O on Zn (+, spin 1/2), 6.61 eV for O on Ti (+, spin 1/2) and 7.14 eV for Ti on O (+, spin 3/2). For a lower form of Ti on O (4+) there is only a rough estimate from PBEsol, by which it would pin the Fermi level later. Interstitial Zn (2+) has 6 O at 2.10 Å.", "n-type limit: 0.06 eV, counted from the conduction-band bottom into the gap. With the Fermi level there, Zn on Ti (2−) costs nothing. By HSE06's edges that is too near the edge to tell whether n-type doping is hindered. This is in the growth that favours n-type doping most, with chemical potentials, counted from the elements at 0 K, of 0.00 eV for Zn, −3.23 eV for Ti and −3.38 eV for O, in equilibrium with elemental Zn and solid TiO₂ from the Materials Project.", "In that growth, with the Fermi level at the conduction-band bottom, the formation energies, in the order in which the acceptors would pin it, are −0.12 eV for Zn on Ti (2−), 0.04 eV for the Zn vacancy (2−), 1.10 eV for the Ti vacancy (4−), 1.84 eV for interstitial O (2−), 3.72 eV for the Ti vacancy (3−, spin 1/2), 6.51 eV for O on Ti (4−), 7.42 eV for O on Ti (3−, spin 1/2), 2.72 eV for Zn on Ti (−, spin 1/2), 5.53 eV for O on Zn (2−), 3.62 eV for interstitial O (−, spin 1/2), 9.51 eV for O on Ti (2−), 7.16 eV for O on Zn (−, spin 1/2) and 11.24 eV for O on Ti (−, spin 1/2). Zn on Ti (2−) has 6 O at 1.98 to 2.20 Å, where Ti had 6 O at 1.86 to 2.06 Å.", "O on Zn (4+), O on Zn (3+) and O on Ti (2+) are left out, since each doesn't hold that charge here, and takes electrons from the valence band or from distant atoms. O on Zn (4−), O on Zn (3−), O on Ti (6−), O on Ti (5−), Zn on O (2−), Zn on O (−), Ti on O (2−) and Ti on O (−) are left out, since each doesn't hold that charge here, and gives electrons to the conduction band or to distant atoms. Whether a defect holds a charge was tested only in PBEsol or r²SCAN, so a state that is left out might be held with the Fermi level between r²SCAN's band edge and HSE06's. The n-type limit lies beyond r²SCAN's own band edge, so such a state could pin the Fermi level sooner. A hole or an electron in a wide orbital that is made of a band's own states is taken to move with that band's edge from r²SCAN to HSE06. The formation energies above include that change, which is 0.56 eV for Ti on O (+, spin 3/2).", "The remaining notes are on the crystal's structure and ground state.", "Learned potentials relaxed some other structures of this formula and put them higher, and DFT didn't calculate them, so one may still be lower."]}, "run_times": {"this_property": ["Our DFT code, r²SCAN single point (52 atoms, 3×3×3 k-mesh): 46 s on 4 vCPUs (Intel Xeon Platinum 8259CL).", "Our DFT code, HSE06 single point with band energies (52 atoms, 3×3×3 k-mesh, bands at 1 k-point): 3.3 min on 32 vCPUs (AMD EPYC).", "Our DFT code, r²SCAN single point with band energies (52 atoms, 32 k-points, bands at 4 k-points): 13 s on 16 vCPUs (AMD EPYC).", "Our DFT code, r²SCAN DFPT Γ-point phonons, permittivity and Born charges with their ground state (52 atoms, 3×3×3 k-mesh, further k-points of its own for the field's response): 6.8 min on 4 vCPUs (AMD EPYC 9R45).", "pydefect, finite-size charge corrections, 108 runs: 1 to 4 s each on 4 vCPUs, summing to 4.4 min.", "Its runs, timed or not, include those on the perfect crystal, and any on an element, but not those behind its hull of competing phases."]}}